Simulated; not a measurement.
{"formula": "Ra2ScPaO6", "space_group": "Fm-3m", "property": "relaxed structure and formation energy", "method": {"name": "r²SCAN", "program": "dft", "known_error": "On compounds of Pa to Cm in our tests, with or without rVV10, it missed over 50 measured formation enthalpies by 0.07 to 0.08 eV per atom and 147 volumes by 2.2% on average."}, "notes": ["A learned potential took the relaxation's first steps, and DFT finished it. No distortion of lower symmetry was looked for, except any that an order of spins or orbitals brings, so the crystal may be unstable against one.", "The values with spin–orbit coupling rest on a further run, with no atom moved. All the others leave it out. With Pa to Cm we haven't tested the coupling's effect on the formation energy against measurement, and it can differ much between functionals and between programs.", "The hull is built from a list of measured and predicted phases of these elements, in the same method. Most of those were relaxed by a learned potential and then loosely by DFT, which in a few left the potential's cell as it was.", "In our tests the cohesive energies of 22 transition metals missed by 0.4 eV per atom on average, and a compound carries its elements' errors in proportion.", "In our tests the cohesive energies of Th to Cm missed by up to 1 eV per atom.", "The formation energy is relative to bcc Ra, hcp Sc (ferromagnetic in r²SCAN, unlike the real metal; the moments lower that metal by about 40 meV per Sc atom), tetragonal Pa and O₂ molecules.", "Our list of phases has no other structure of this formula, so none was compared.", "Nearly all the compounds of Ra from which the hull is built are copies of like elements' compounds, so a missing competing phase is likelier than usual.", "Few compounds of Pa have been made, so a missing competing phase is likelier than usual.", "Radium and protactinium have no stable isotopes, so this crystal is radioactive.", "Where empty 5f levels set the gap, that in r²SCAN can be far narrower than a hybrid functional's, and we haven't tested it against measurement.", "With spin–orbit coupling a gap in r²SCAN is usually too narrow, so it needn't be nearer the real one than the gap without."], "structure": {"cell": {"a": 8.638}, "sites": [["Ra", "8c", 0.25, 0.25, 0.25], ["Sc", "4a", 0, 0, 0], ["Pa", "4b", 0.5, 0.5, 0.5], ["O", "24e", 0.2473, 0, 0]], "relaxed_in": "r²SCAN", "before_relaxation": {"source": "a guess, made by putting other elements into another crystal's structure, with its cell estimated from like compounds, by learned potentials and a fit to DFT's volumes", "space_group": "Fm-3m", "cell": {"a": 8.678}, "sites": [["Ra", "8c", 0.25, 0.25, 0.25], ["Sc", "4a", 0, 0, 0], ["Pa", "4b", 0.5, 0.5, 0.5], ["O", "24e", 0.2469, 0, 0]]}}, "values": {"formation_energy_eV_per_atom": -3.588, "energy_above_hull_meV_per_atom": 0, "cohesive_energy_eV_per_atom": 6.63, "band_gap_eV": 3.74, "gap_is_direct": false, "least_direct_gap_eV": 3.79, "density_g_per_cm3": 8.49, "volume_Å3_per_atom": 16.12, "magnetic_order": "none", "formation_energy_with_spin_orbit_eV_per_atom": -3.599, "band_gap_with_spin_orbit_eV": 3.45, "least_direct_gap_with_spin_orbit_eV": 3.5, "dimensions_of_bonding": 3, "is_polar": false, "nearest_neighbours_Å": {"Sc–O": 2.14, "Pa–O": 2.18, "Ra–O": 3.05}, "neighbours": {"Ra": "12 O at 3.05 Å [RaO₁₂ cuboctahedron]", "Sc": "6 O at 2.14 Å [ScO₆ octahedron]", "Pa": "6 O at 2.18 Å [PaO₆ octahedron]", "O": "1 Sc at 2.14 Å, 1 Pa at 2.18 Å and 4 Ra at 3.05 Å"}, "shortest_distances_of_other_pairs_Å": {"Ra–Sc": 3.74, "Ra–Pa": 3.74}, "lowest_mixture_of_other_formulas": [{"formula": "Ra2Pa2O7", "space_group": "Imma", "share_of_atoms": 0.55, "formation_energy_eV_per_atom": -3.631, "structure_is_by_analogy": true}, {"formula": "Ra3Sc4O9", "space_group": "R-3m", "share_of_atoms": 0.267, "formation_energy_eV_per_atom": -3.443, "structure_is_by_analogy": true}, {"formula": "Ra3Sc2O6", "space_group": "I4/mmm", "share_of_atoms": 0.183, "formation_energy_eV_per_atom": -3.2, "structure_is_by_analogy": true}], "energy_above_that_mixture_meV_per_atom": -86}, "notes_on_the_results": {"notes": ["Through its 12 O, Ra shares faces with 6 Ra, 4 Sc and 4 Pa, and corners with 12 Ra. Through its 6 O, Sc shares faces with 8 Ra, and corners with 6 Pa. Through its 6 O, Pa shares faces with 8 Ra, and corners with 6 Sc.", "The relaxed crystal is itself among the listed phases, one built by analogy with a form of Ba₂ScPaO₆.", "No moments survive from a start with parallel spins.", "The band gap is indirect, from W to Γ. The least direct gap lies at W."]}, "run_times": {"relaxation_and_ground_state": ["The learned potential PET-MAD, first guess at the structure, which DFT may not use (10 atoms): 16 s on 4 vCPUs (AMD EPYC).", "r²SCAN single point, 3 runs (10 atoms): from 8 s (4×4×4 k-mesh) to 15 s (4×4×4 k-mesh, spin-polarised) on 4 vCPUs (Intel Xeon), summing to 34 s.", "r²SCAN relaxation (10 atoms, 4×4×4 k-mesh, 5 steps): 9 s on 4 vCPUs (AMD EPYC).", "r²SCAN single point with band energies, 4 runs (10 atoms, 4×4×4 k-mesh): from 4 s (bands at 26 k-points) to 11 s (bands at 33 k-points) on 4 vCPUs, summing to 34 s.", "r²SCAN+SOC single point with band energies (10 atoms, 4×4×4 k-mesh, bands at 10 k-points): 52 s on 4 vCPUs (Intel Xeon).", "r²SCAN+SOC single point with band energies (10 atoms, 4×4×4 k-mesh, with a search for the band edges over many further k-points): 21 s on 16 vCPUs (AMD EPYC).", "Together these used 15 vCPU-minutes."]}}